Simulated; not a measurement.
{"formula": "Zr6NiSe2", "space_group": "P-62m", "property": "optical response and colour of a metal", "method": {"name": "r²SCAN", "program": "dft", "known_error": "In our tests on 21 metals, its reflectance near 633 nm missed the measured one by 4 percentage points in the median, but by 19 to 28 in copper, TiN and AuAl₂, and in an earlier test by 38 in VN."}, "notes": ["The spectrum is that of independent particles, without local fields or spin–orbit coupling. The free electrons' damping isn't calculated, but taken as 0.1 eV. The transitions between bands are smeared by 0.1 eV, and their lifetimes, which would smooth peaks and dips, are left out.", "A reflectance is a flat surface's at normal incidence, and the colour is that of its mirror reflection in daylight. They and ε are means over polarisations. The film is free-standing and has that mean ε, and the sunlight is AM1.5G. The sphere is far smaller than the wavelength, and a value for a range is a mean over photon energy.", "The lowest plasmon is taken as the first energy at which ε₁ rises through zero with an ε₂ under 2, or under 5 if that zero is sharp. The strongest peak of energy loss can lie far higher. Over 8 eV ε₁ often grazes zero, so the plasmon can be many eV wide, and another zero could have counted. Its energy hasn't been tested against measurement."], "caution": "Some of these results are doubtful; see the notes after them.", "values": {"unscreened_plasma_energy_of_free_electrons_eV": 2.96, "least_unscreened_plasma_energy_over_polarisations_eV": 1.15, "polarisation_of_plasmon_and_onset": "along c", "lowest_plasmon_eV": 18.65, "interband_onset_eV": null, "reflectance_percent": {"450 nm": 51, "550 nm": 55, "633 nm": 57, "650 nm": 57}, "permittivity_at_633_nm": {"ε1": -0.85, "ε2": 23}, "interband_ε2": {"0.5 eV": 66, "0.75 eV": 40, "1 eV": 40, "1.25 eV": 39, "1.5 eV": 33, "2 eV": 22, "3 eV": 15, "5 eV": 8.5}, "plasmonic_quality_−ε1/ε2_at_633_nm": 0.04, "colour_CIELAB": {"L*": 79, "a*": 0, "b*": 4, "C*": 4}, "sunlight_absorbed_by_an_opaque_piece_percent": 42, "daylight_through_a_10_nm_film_percent": 22, "width_of_hyperbolic_range_eV": 0.0, "absorption_of_a_small_sphere_in_water_um2_per_um3": {"400 to 700 nm": 14, "700 to 1350 nm": 4.0}, "mean_interband_ε2_from_800_to_2500_nm": 41}, "structure": {"cell": {"a": 7.458, "c": 3.634}, "sites": [["Zr", "3f", 0.4151, 0, 0], ["Zr", "3g", 0.7541, 0, 0.5], ["Ni", "1a", 0, 0, 0], ["Se", "2d", "1/3", "2/3", 0.5]], "relaxed_in": "r²SCAN", "starting_structure": "a calculated one from the Alexandria database"}, "ground_state": {"method": "r²SCAN", "program": "dft", "energy_above_hull_meV_per_atom": 14, "magnetic_order": "none"}, "notes_on_the_results": {"notes": ["The free electrons' plasma energy is 2.96 eV (1.1 across c and 4.9 along c). The plasmon is given for light polarised along c, where the crystal conducts best. That polarisation's ε₁ first rises through zero at 0.83 eV, but with an ε₂ of 36 that is too damped to count as a plasmon. The lowest zero that is sharp, or has little loss, is the plasmon at 18.65 eV.", "For light polarised along c, the ε₂ of the transitions between bands is already over 1 at 0.3 eV, the lowest energy that is looked at, so no onset is given. A clear window, in which it stays under 1 just above the plasmon, is looked for only where the plasmon lies under 5 eV.", "At 633 nm, by axis, ε is 3.6 + 22i across c and −9.8 + 24i along c. Depending on the polarisation, it reflects 53% across c and 65% along c, a contrast of 12 points.", "The absorption of a small sphere of it in water has no strong, clear peak between 0.5 and 5 eV, but rises to 60 μm² per μm³ by 5 eV. The sphere's plasmon needs ε₁ near −3.5 and a small ε₂.", "From 1.14 eV to 2.53 eV, ε₁ is negative for one polarisation and positive for another, and that is the widest of several such stretches. But to count as hyperbolic it has to be larger in size than ε₂ in both, and no such range is 0.05 eV wide. Within that stretch it comes nearest at 2.08 eV, where ε is 4.0 + 22i across c and −9.6 + 19i along c.", "Its free electrons move almost only along one direction. Such a metal often opens a gap by a Peierls distortion, which needs a larger cell or less symmetry than the relaxation allows.", "The remaining notes are on the crystal's structure and ground state.", "The crystal lies 14 meV per atom above another structure of this formula, one built by analogy with a form of Zr₆FeSe₂, in space group Pnnm."]}, "run_times": {"this_property": ["r²SCAN single point with independent-particle optics (9 atoms, 432 k-points, 148 bands, k·p interpolation between the k-points): 2.1 min on 4 vCPUs (AMD EPYC)."]}}